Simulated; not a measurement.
{"formula": "C26H22N6S8", "space_group": "P-1", "property": "plasma frequency and Fermi velocity", "method": {"name": "r²SCAN+rVV10", "program": "The DFT code and BoltzTraP2 26.3.1", "known_error": "In our tests on 28 metals, its plasma frequencies missed the measured ones by 13% in the median and were mostly too high, most of all in the magnets Fe and FeSn, at 1.7 and 2.6 times the measured."}, "notes": ["BoltzTraP2 interpolated the bands from 3511 irreducible k-points. The sums over the Fermi surface are at 300 K, without spin–orbit coupling. The plasma frequency is Drude's, unscreened. All electrons are taken to have one mean free path λ, which isn't calculated. Correlations that make electrons heavier are left out."], "caution": "Some of these results are doubtful; see the notes after them.", "values": {"plasma_frequency_eV": 0.47, "rms_fermi_velocity_1e5_m_per_s": 1.55, "resistivity_times_mean_free_path_1e-16_ohm_m2": 372, "lowest_plasma_frequency_eV": 0.04, "highest_plasma_frequency_eV": 0.79, "resistivity_times_mean_free_path_along_best_axis_1e-16_ohm_m2": 135, "resistivity_times_mean_free_path_along_worst_axis_1e-16_ohm_m2": null}, "structure": {"cell": {"a": 7.179, "b": 8.407, "c": 12.32, "alpha": 100.69, "beta": 99.28, "gamma": 90.77}, "sites": [["C", "2i", 0.0326, 0.0609, 0.0455], ["C", "2i", 0.1159, 0.3368, 0.1789], ["C", "2i", 0.1415, 0.5162, 0.2134], ["C", "2i", 0.1615, 0.2246, 0.2435], ["C", "2i", 0.1914, 0.8509, 0.5381], ["C", "2i", 0.2147, 0.6292, 0.6318], ["C", "2i", 0.2443, 0.2557, 0.3651], ["C", "2i", 0.2409, 0.7979, 0.6405], ["C", "2i", 0.2904, 0.1645, 0.6926], ["C", "2i", 0.3139, 0.8933, 0.7452], ["C", "2i", 0.4132, 0.1166, 0.884], ["C", "2i", 0.4595, 0.9899, 0.9436], ["C", "2i", 0.4597, 0.1817, 0.6358], ["H", "2i", 0.0113, 0.5754, 0.1878], ["H", "2i", 0.2107, 0.1547, 0.4039], ["H", "2i", 0.1801, 0.5517, 0.3039], ["H", "2i", 0.1623, 0.1186, 0.6346], ["H", "2i", 0.1898, 0.365, 0.4094], ["H", "2i", 0.2529, 0.5609, 0.174], ["H", "2i", 0.2604, 0.2803, 0.741], ["H", "2i", 0.3983, 0.2715, 0.3769], ["H", "2i", 0.4146, 0.7784, 0.3021], ["H", "2i", 0.4337, 0.2716, 0.5825], ["H", "2i", 0.4889, 0.0672, 0.5848], ["N", "2i", 0.1519, 0.8835, 0.45], ["N", "2i", 0.1876, 0.4901, 0.6204], ["N", "2i", 0.3329, 0.0557, 0.7728], ["S", "2i", 0.0257, 0.2635, 0.039], ["S", "2i", 0.1243, 0.0226, 0.1764], ["S", "2i", 0.3987, 0.7995, 0.858], ["S", "2i", 0.437, 0.3143, 0.9383]], "relaxed_in": "r²SCAN+rVV10", "starting_structure": "a measured one from the Crystallography Open Database"}, "ground_state": {"method": "r²SCAN+rVV10", "program": "dft", "energy_above_hull_meV_per_atom": 279, "magnetic_order": "none"}, "notes_on_the_results": {"notes": ["The plasma frequency is 0.79 eV along a, 0.20 along b and 0.04 normal to the ab plane, with a root mean square of 0.47. On their own k-mesh, these sums have 0.041 states per eV and atom at the Fermi level.", "The resistivity times λ is 135 × 10⁻¹⁶ Ω m² along a, 1500 along b and 43000 normal to the ab plane, with a harmonic mean of 372. A product of over 999 isn't given as a value, since it is only rough, and the k-mesh's noise can make it far too low.", "A plasma frequency under 0.2 eV may be mostly the k-mesh's noise.", "In this method it has few carriers, whose number rests on a slight overlap of the bands, so these figures are only rough.", "The remaining notes are on the crystal's structure and ground state.", "Its volume ends 5% smaller than in the measured structure from which it began. The calculation leaves out thermal and zero-point expansion.", "The ground state's bands, in r²SCAN+rVV10, touch or overlap only slightly, and that functional can close a real gap."]}, "run_times": {"this_property": ["r²SCAN+rVV10 single point with band energies, 10 runs (62 atoms, 72 k-points): from 45 s (bands at 162 k-points) to 5.7 min (bands at 1,262 k-points) on 16 vCPUs, summing to 21 min.", "BoltzTraP2, band interpolation and Boltzmann transport, 4 runs (62 atoms, 2 bands): from 3 s (61 irreducible k-points) to 6 s (1,262 irreducible k-points) on 4 vCPUs (AMD EPYC), summing to 15 s.", "BoltzTraP2, band interpolation and Boltzmann transport (62 atoms, 2 bands, 3,511 irreducible k-points): 26 s on 32 vCPUs (Intel Xeon).", "Together these used 6.0 vCPU-hours."]}}